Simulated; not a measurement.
{"formula": "BaCuScS3", "space_group": "Cmcm", "property": "point defect", "of": {"defect": "Sc on Cu's site"}, "method": {"name": "HSE06 supercell at one k-point, with the atoms held where r²SCAN left them after a search in PBEsol, and corrected for its size", "program": "VASP 6.6.1, with our DFT code for the band gap and the permittivities, and pydefect 0.10.1 for the correction", "known_error": "This sort of defect wasn't checked systematically, but donors' levels deeper than 0.1 eV were 0.3 eV from measured ones on average, and anion vacancies' 0.5 eV."}, "notes": ["Charges from +2 to 0 were calculated, in a supercell of 60 atoms whose images lie 9.8 Å apart. There, at one mean-value k-point, away from Γ, VASP relaxed eight defect structures with PBEsol, and then, with r²SCAN, the best at each charge that the defect held. A relaxation stops, often at its first step in the second functional, once it is predicted to gain under 4 meV more in the first or 8 meV in the second, and that gain is counted. One that runs out of steps may have up to 50 meV left. The size correction (after Kumagai and Oba) uses a static permittivity of 13.6 to 19.8 by axis.", "Only the nearest neighbours are listed, so longer bonds may be left out.", "A shallow level's depth isn't the hybrid's own, since the model takes its mass and permittivity from the study in r²SCAN.", "The remaining notes are on the crystal's structure and ground state.", "r²SCAN puts Cu's and Ag's filled d levels too high, so such a compound's gap is typically 0.6 to 1.1 eV too narrow, and can close."], "caution": "Some of these results are doubtful; see the notes after them.", "values": {"host_band_gap_eV": 1.77, "stable_charges": [2, 1, 0], "further_charges_may_be_stable": true, "transition_levels": [{"charges": "+2/+1", "above_valence_band_eV": 1.64, "below_conduction_band_eV": 0.13, "kind": "shallow donor"}, {"charges": "+1/0", "above_valence_band_eV": 1.74, "below_conduction_band_eV": 0.03, "kind": "shallow donor"}]}, "structure": {"cell": {"a": 3.894, "b": 13.446, "c": 9.804}, "sites": [["Ba", "4c", 0, 0.256, 0.25], ["Cu", "4c", 0, 0.5329, 0.25], ["Sc", "4a", 0, 0, 0], ["S", "4c", 0, 0.9375, 0.25], ["S", "8f", 0, 0.3732, 0.5544]], "relaxed_in": "r²SCAN", "starting_structure": "a calculated one from the Materials Project"}, "ground_state": {"method": "r²SCAN", "program": "our DFT code", "energy_above_hull_meV_per_atom": 0, "magnetic_order": "none"}, "notes_on_the_results": {"notes": ["VASP then ran HSE06 on two of the defect's structures and on the perfect cell, with the atoms held. Those are the states that were stable in r²SCAN or might become so, with any other spin that lay lowest in PBEsol but that neither of the two could hold, and the hybrid hasn't tested any other charge. The valence-band top is the perfect cell's highest level, moved by r²SCAN's step from its k-point to the true top, and the gap of 1.8 eV is HSE06's by our DFT code.", "As the Fermi level rises through the gap, the defect's charge goes from +2 to +1, then 0. (+2/+1) is shallow: no deeper state of its electron was found, and a hydrogen-like model with a calculated band mass of 0.7 free-electron masses binds it by roughly 0.13 eV. (+1/0) is shallow: no deeper state of its electron was found, and a hydrogen-like model with a calculated band mass of 0.7 free-electron masses binds it by roughly 0.032 eV. No negative state was found to be stable in the gap.", "Counting from the valence-band top, the study from r²SCAN's energies, in the same gap, has (+2/+1) shallow, about 0.13 eV from the conduction-band bottom by a hydrogen-like model; (+1/0) shallow, about 0.032 eV from the conduction-band bottom by a hydrogen-like model.", "At a charge of +2, it has 4 S at 2.39 Å, where Cu had 4 S at 2.30 to 2.33 Å.", "In HSE06 some of the charge is in a band at a charge of +1, so that state is left out.", "Where Sc has a partly filled d or f shell, its levels are less sure, since its structures and spins come from semilocal functionals, and a hybrid too can misplace such a shell. No run was made at a negative charge, since the search stops where PBEsol shows no level of the defect's own for more electrons, so such a state isn't ruled out.", "These further numbers aren't settled. A state at a charge of +1 isn't counted, since some of the charge is in a band. If it is counted, then by HSE06's own states, at +2 and +1, (+2/+1) lies 0.05 eV below the conduction-band bottom. The energy of so spread an electron depends on the cell. At its one k-point, the perfect crystal's lowest empty level lies 0.35 eV above the conduction-band bottom, and the electron gains up to 0.10 eV by exchange with itself."]}, "run_times": {"this_property": ["Our DFT code, r²SCAN single point (12 atoms, 48 k-points): 8 s on 4 vCPUs (AMD EPYC).", "Our DFT code, HSE06 single point with band energies (12 atoms, 81 k-points, bands at 1 k-point): 2.0 min on 16 vCPUs (AMD EPYC).", "Our DFT code, r²SCAN single point with band energies (12 atoms, 96 k-points, bands at 4 k-points): 14 s on 4 vCPUs (AMD EPYC).", "Our DFT code, r²SCAN DFPT Γ-point phonons, permittivity and Born charges with their ground state (12 atoms, 96 k-points, further k-points of its own for the field's response): 51 s on 16 vCPUs (AMD EPYC).", "pydefect, finite-size charge corrections, 8 runs: 2 to 4 s each on 4 vCPUs, summing to 22 s.", "Its runs, timed or not, include those on the perfect crystal, and the semilocal search for the defect's structures."]}}